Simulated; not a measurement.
{"formula": "C17H16O4S", "space_group": "Cc", "property": "electric field gradients and quadrupole couplings", "method": {"name": "r²SCAN+rVV10", "program": "dft", "known_error": "In our tests on 74 crystals, 83 quadrupole couplings of various elements lay typically 10% from the measured ones, and within 25% four times in five, though small ones can be far off."}, "notes": ["The gradients are for atoms at rest. Vzz is the tensor's principal value of largest size. A coupling is the size of eQVzz/h, for the isotope's tabulated quadrupole moment Q (Stone, IAEA, INDC(NDS)-0833, 2021). A site's number counts its element's sites in the structure's order.", "Our tests had no ²H. Where water or a CH₃, NH₃ or NH₄ group turns, a measured coupling is an average, and can be far smaller.", "The remaining notes are on the crystal's structure and ground state.", "In a crystal of molecules, the gap in r²SCAN+rVV10 was typically 35 to 45% narrower than by G₀W₀ in our tests."], "caution": "Some of these results are doubtful; see the notes after them.", "structure": {"cell": {"a": 16.872, "b": 10.538, "c": 8.667, "beta": 107.88}, "sites": [["C", "4a", 0, 0.0048, 0], ["C", "4a", 0.0051, 0.3438, 0.1079], ["C", "4a", 0.0228, 0.4733, 0.1177], ["C", "4a", 0.0585, 0.0909, 0.1256], ["C", "4a", 0.0996, 0.1224, 0.6729], ["C", "4a", 0.1378, 0.011, 0.1773], ["C", "4a", 0.1503, 0.2783, 0.5034], ["C", "4a", 0.1539, 0.2295, 0.6547], ["C", "4a", 0.2047, 0.3738, 0.49], ["C", "4a", 0.2124, 0.2777, 0.7933], ["C", "4a", 0.2637, 0.4203, 0.6281], ["C", "4a", 0.2675, 0.3719, 0.7796], ["C", "4a", 0.3522, 0.2264, 0.2145], ["C", "4a", 0.3771, 0.1136, 0.6663], ["C", "4a", 0.3949, 0.0157, 0.1744], ["C", "4a", 0.4315, 0.1993, 0.6318], ["C", "4a", 0.4678, 0.06, 0.1496], ["H", "4a", 0.0327, 0.1007, 0.2267], ["H", "4a", 0.0799, 0.5077, 0.0993], ["H", "4a", 0.0803, 0.1357, 0.7813], ["H", "4a", 0.1039, 0.2436, 0.3958], ["H", "4a", 0.1784, 0.0345, 0.2983], ["H", "4a", 0.2003, 0.4116, 0.3713], ["H", "4a", 0.2147, 0.2406, 0.9113], ["H", "4a", 0.2366, 0.0447, 0.1111], ["H", "4a", 0.3073, 0.4935, 0.6196], ["H", "4a", 0.3143, 0.4082, 0.886], ["H", "4a", 0.2995, 0.27, 0.2417], ["H", "4a", 0.3201, 0.1467, 0.6855], ["H", "4a", 0.3565, 0.2611, 0.0983], ["H", "4a", 0.4094, 0.2485, 0.3103], ["H", "4a", 0.415, 0.2989, 0.6219], ["H", "4a", 0.4828, 0.16, 0.1554], ["O", "4a", 0.0241, 0.1166, 0.5337], ["O", "4a", 0.178, 0.024, 0.0576], ["O", "4a", 0.3366, 0.0928, 0.2069], ["O", "4a", 0.4414, 0.4673, 0.3852], ["S", "4a", 0.0775, 0.2454, 0.0553]], "relaxed_in": "r²SCAN+rVV10", "starting_structure": "a measured one from the Crystallography Open Database"}, "values": {"sites": {"C1": {"Vzz_1e21_V_per_m2": -3.62, "asymmetry": 0.94}, "C2": {"Vzz_1e21_V_per_m2": -2.37, "asymmetry": 0.23}, "C3": {"Vzz_1e21_V_per_m2": 2.55, "asymmetry": 0.12}, "C4": {"Vzz_1e21_V_per_m2": 1.93, "asymmetry": 0.49}, "C5": {"Vzz_1e21_V_per_m2": 4.73, "asymmetry": 0.19}, "C6": {"Vzz_1e21_V_per_m2": 2.87, "asymmetry": 0.71}, "C7": {"Vzz_1e21_V_per_m2": 2.95, "asymmetry": 0.09}, "C8": {"Vzz_1e21_V_per_m2": 2.41, "asymmetry": 0.62}, "C9": {"Vzz_1e21_V_per_m2": 3.15, "asymmetry": 0.08}, "C10": {"Vzz_1e21_V_per_m2": 2.76, "asymmetry": 0.14}, "C11": {"Vzz_1e21_V_per_m2": 2.99, "asymmetry": 0.14}, "C12": {"Vzz_1e21_V_per_m2": 3.06, "asymmetry": 0.08}, "C13": {"Vzz_1e21_V_per_m2": 4.83, "asymmetry": 0.12}, "C14": {"Vzz_1e21_V_per_m2": 2.26, "asymmetry": 0.18}, "C15": {"Vzz_1e21_V_per_m2": -3.6, "asymmetry": 0.39}, "C16": {"Vzz_1e21_V_per_m2": 2.43, "asymmetry": 0.17}, "C17": {"Vzz_1e21_V_per_m2": 2.09, "asymmetry": 0.19}, "H1": {"Vzz_1e21_V_per_m2": 2.62, "asymmetry": 0.03, "isotope": "2H", "quadrupole_coupling_size_MHz": 0.181, "highest_NQR_line_MHz": 0.137}, "H2": {"Vzz_1e21_V_per_m2": 2.83, "asymmetry": 0.08, "isotope": "2H", "quadrupole_coupling_size_MHz": 0.196, "highest_NQR_line_MHz": 0.151}, "H3": {"Vzz_1e21_V_per_m2": 2.56, "asymmetry": 0.06, "isotope": "2H", "quadrupole_coupling_size_MHz": 0.177, "highest_NQR_line_MHz": 0.135}, "H4": {"Vzz_1e21_V_per_m2": 2.96, "asymmetry": 0.06, "isotope": "2H", "quadrupole_coupling_size_MHz": 0.205, "highest_NQR_line_MHz": 0.156}, "H5": {"Vzz_1e21_V_per_m2": 2.62, "asymmetry": 0.05, "isotope": "2H", "quadrupole_coupling_size_MHz": 0.181, "highest_NQR_line_MHz": 0.138}, "H6": {"Vzz_1e21_V_per_m2": 2.86, "asymmetry": 0.05, "isotope": "2H", "quadrupole_coupling_size_MHz": 0.198, "highest_NQR_line_MHz": 0.151}, "H7": {"Vzz_1e21_V_per_m2": 2.85, "asymmetry": 0.07, "isotope": "2H", "quadrupole_coupling_size_MHz": 0.197, "highest_NQR_line_MHz": 0.151}, "H8": {"Vzz_1e21_V_per_m2": 3.38, "asymmetry": 0.16, "isotope": "2H", "quadrupole_coupling_size_MHz": 0.234, "highest_NQR_line_MHz": 0.185}, "H9": {"Vzz_1e21_V_per_m2": 2.91, "asymmetry": 0.05, "isotope": "2H", "quadrupole_coupling_size_MHz": 0.201, "highest_NQR_line_MHz": 0.153}, "H10": {"Vzz_1e21_V_per_m2": 2.91, "asymmetry": 0.05, "isotope": "2H", "quadrupole_coupling_size_MHz": 0.201, "highest_NQR_line_MHz": 0.153}, "H11": {"Vzz_1e21_V_per_m2": 2.76, "asymmetry": 0.1, "isotope": "2H", "quadrupole_coupling_size_MHz": 0.191, "highest_NQR_line_MHz": 0.148}, "H12": {"Vzz_1e21_V_per_m2": 2.86, "asymmetry": 0.08, "isotope": "2H", "quadrupole_coupling_size_MHz": 0.198, "highest_NQR_line_MHz": 0.152}, "H13": {"Vzz_1e21_V_per_m2": 2.69, "asymmetry": 0.08, "isotope": "2H", "quadrupole_coupling_size_MHz": 0.186, "highest_NQR_line_MHz": 0.143}, "H14": {"Vzz_1e21_V_per_m2": 2.71, "asymmetry": 0.07, "isotope": "2H", "quadrupole_coupling_size_MHz": 0.187, "highest_NQR_line_MHz": 0.143}, "H15": {"Vzz_1e21_V_per_m2": 2.89, "asymmetry": 0.08, "isotope": "2H", "quadrupole_coupling_size_MHz": 0.2, "highest_NQR_line_MHz": 0.154}, "H16": {"Vzz_1e21_V_per_m2": 2.93, "asymmetry": 0.09, "isotope": "2H", "quadrupole_coupling_size_MHz": 0.202, "highest_NQR_line_MHz": 0.156}, "O1": {"Vzz_1e21_V_per_m2": 14.3, "asymmetry": 0.49, "Vzz_axis": "at 36° to its shortest bond (to C)", "isotope": "17O", "quadrupole_coupling_size_MHz": 8.82, "highest_NQR_line_MHz": 2.54}, "O2": {"Vzz_1e21_V_per_m2": 16.1, "asymmetry": 0.95, "Vzz_axis": "at 49° to the line to its nearest atom, an H", "isotope": "17O", "quadrupole_coupling_size_MHz": 9.99, "highest_NQR_line_MHz": 2.66}, "O3": {"Vzz_1e21_V_per_m2": 16.8, "asymmetry": 0.84, "Vzz_axis": "at 30° to its shortest bond (to C)", "isotope": "17O", "quadrupole_coupling_size_MHz": 10.4, "highest_NQR_line_MHz": 2.83}, "O4": {"Vzz_1e21_V_per_m2": -14.7, "asymmetry": 0.05, "Vzz_axis": "at 89° to its shortest bond (to C)", "isotope": "17O", "quadrupole_coupling_size_MHz": 9.1, "highest_NQR_line_MHz": 2.73}, "S": {"Vzz_1e21_V_per_m2": -25.1, "asymmetry": 0.73, "isotope": "33S", "quadrupole_coupling_size_MHz": 42.2, "highest_NQR_line_MHz": 22.9}}}, "ground_state": {"method": "r²SCAN+rVV10", "program": "dft", "energy_above_hull_meV_per_atom": 206, "magnetic_order": "none"}, "notes_on_the_results": {"notes": ["By Löwdin's projections, O2's p orbital along the axis of Vzz holds 1.33 electrons, and the two across it 1.80 each on average; O3's p orbital along the axis of Vzz holds 1.26 electrons, and the two across it 1.72 each on average; O4's p orbital along the axis of Vzz holds 1.80 electrons, and the two across it 1.47 each on average. These counts move charge from anions to cations, so they compare only between sites with like neighbours, and to about 0.03 electron. In our tests such counts followed large changes of a gradient, but not always those of about 10%.", "Where the asymmetry is near 1, Vzz's sign and axis say little.", "The remaining notes are on the crystal's structure and ground state.", "Its volume ends 6% smaller than in the measured structure from which it began. The calculation leaves out thermal and zero-point expansion."]}, "run_times": {"this_property": ["r²SCAN+rVV10 single point with electric field gradients (76 atoms, 60 k-points): 30 s on 16 vCPUs (AMD EPYC).", "r²SCAN+rVV10 single point (76 atoms, 60 k-points): 33 s on 16 vCPUs (AMD EPYC).", "Together these used 17 vCPU-minutes."]}}